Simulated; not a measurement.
{"formula": "LiGaSe2", "space_group": "Pna2_1", "property": "relaxed structure and ground state", "method": {"name": "r²SCAN", "program": "VASP 6.6.1", "in_general": "The crystal is relaxed with density functional theory in VASP, a plane-wave PAW code, using r²SCAN, a meta-GGA functional, with spin. DFT starts from a learned potential's guess (PET-MAD or PET-OMat) where that lies near the starting structure, and from the starting structure too where the guess goes far. A few collinear magnetic orders are tried wherever a moment survives, and the relaxation keeps the starting symmetry unless such an order lowers it. All this is at 0 K, for perfectly ordered crystals, without zero-point energy, spin–orbit coupling, a Hubbard U or long-range dispersion forces. VASP gives the energies, forces and stresses, and our own optimiser moves the atoms and the cell, with the stress corrected for the finite cutoff."}, "values": {"volume_Å3_per_atom": 23.47, "density_g_per_cm3": 4.15, "formation_energy_eV_per_atom": -1.054, "cohesive_energy_eV_per_atom": 3.42, "band_gap_eV": 2.69, "least_direct_gap_eV": 2.69, "magnetic_order": "none"}, "structure": {"cell": {"a": 6.883, "b": 8.274, "c": 6.594}, "sites": [["Li", "4a", 0.0889, 0.1213, 0], ["Ga", "4a", 0.0735, 0.6259, 0.0028], ["Se", "4a", 0.0655, 0.6189, 0.37], ["Se", "4a", 0.0932, 0.1345, 0.3865]], "relaxed_in": "r²SCAN", "starting_structure": "a measured one from the Crystallography Open Database", "before_relaxation": {"space_group": "Pna2_1", "cell": {"a": 6.832, "b": 8.237, "c": 6.535}, "sites": [["Li", "4a", 0.09, 0.122, 0], ["Ga", "4a", 0.073, 0.6259, 0.0049], ["Se", "4a", 0.0661, 0.6186, 0.3727], ["Se", "4a", 0.0936, 0.1348, 0.3884]]}}, "measured": ["Measured at an unlisted temperature: a = 6.832 Å, b = 8.237 Å and c = 6.535 Å (Isaenko et al., Crystal Research and Technology 38, 379, 2003; COD 1531591). The relaxed volume is 2.1% larger. In the measured cell, the relaxed fractional coordinates put every atom within 0.02 Å of its measured place."], "notes_on_the_results": {"notes": ["Relaxed LiGaSe₂: space group Pna2_1, 16 atoms in the primitive cell, 23.47 Å³ per atom, 4.15 g/cm³", "Neighbours: Li has 4 Se (1 at 2.53, 2 at 2.55 and 1 at 2.57 Å) [LiSe₄ tetrahedron, angles 107 to 113°]. Ga has 4 Se (1 at 2.40, 1 at 2.41 and 2 at 2.42 Å) [GaSe₄ tetrahedron, angles 107 to 113°]. Se1 has 2 Ga at 2.40 and 2.42 Å and 2 Li at 2.53 and 2.55 Å. Se2 has 2 Ga at 2.41 and 2.42 Å and 2 Li at 2.55 and 2.57 Å. The shortest Li–Ga distance is 3.91 Å.", "Formation energy: −1.054 eV per atom, from bcc Li (space group Im-3m), α-Ga (space group Cmce) and trigonal Se (space group P3_121).", "Magnetism: no moments survive from a start with parallel spins.", "Band gap (r²SCAN): 2.69 eV, direct, at Γ."]}, "run_times": {"this_calculation": ["VASP, r²SCAN single point (16 atoms, 3×3×3 k-mesh, spin-polarised, light settings): 6.0 min on 4 vCPUs (AMD EPYC).", "VASP, r²SCAN single point (16 atoms, 72 k-points): 3.0 min on 16 vCPUs (AMD EPYC).", "The learned potential PET-OMat, finite-difference Hessian to precondition DFT's relaxation (16 atoms): 8 s on 4 vCPUs (AMD EPYC).", "VASP, r²SCAN relaxation (16 atoms, 3×3×3 k-mesh, 3 steps): 5.2 min on 16 vCPUs (AMD EPYC).", "VASP, r²SCAN single point with band energies (16 atoms, 36 k-points, bands at 70 k-points): 7.1 min on 16 vCPUs (AMD EPYC).", "Together these used 4.5 vCPU-hours."]}}